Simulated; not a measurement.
{"material": "amorphous SiO₂/largely crystalline HfO₂ with an oxide layer of 50% Ga and 50% Sn, at 3.6×10¹⁴ cations/cm²", "family": "thinner and thicker dipole layers between amorphous silica and largely crystalline hafnia", "design": {"dopant": "Sn", "codopant": "Ga", "share": 50, "cations": 4}, "added_cations_1e14_per_cm2": {"Ga": 1.81, "Sn": 1.81}, "method": "Learned potentials made this structure. NEP89 quenched the two films, and PET-MAD relaxed them, and then, with every mass set to 25 u, melted the middle of the stack at 5000 K, held it at 3200 K for 4.5 ps, cooled it to 1400 K in 9 ps and then to 100 K, and relaxed it. r²SCAN at 500 eV (PAW, Γ point, dipole correction) then relaxed it for up to 12 steps, towards 0.12 eV/Å. Atoms tagged 0 stayed where the potentials put them, and those tagged 2 moved as one body. The undoped stacks' and crystalline oxides' values were calculated beforehand in the DFT code, with the same PAW files. A threshold shift is the vacuum step of a blank, which is the same stack with a layer of HfO₂, less this stack's. The blank's layer has as many cations as this one. What HSE06 adds to the blank is taken from a blank with eight. No cell was tested for whether bonds still join the silica to the hafnia.", "check_against_measurements": "At this dose the method failed its check. With La, Al and Y, mean shifts from the blank were 0.165 V off, where predicting no shift gives 0.166, though the three came out in the measured order. From the stack with no layer, which wasn't the check's zero, they were 0.05 V off. The measured values were interpolated or scaled from other doses, and the other elements and quantities are unchecked at this one. No measured shift was compared for Ga. No measured shift was compared for Sn.", "limits": "There is no silicon channel, gate metal or fixed charge, and the layer was put at the interface by hand. The potentials have no explicit long-range electrostatics. PET-MAD's energies favour large dipoles more than r²SCAN's do, so it probably exaggerates differences between layers. The slab's free faces can set its gap. The melt's height is fixed by an assumed volume for each oxide, which the added thickness mostly repeats.", "note": "This is one small glass. Its step scatters from glass to glass by 0.6 to 1.2 V, depending on the layer, so only the mean of many is a prediction. A state's shares are as the DFT code divides it among the atoms, and another division would give other shares.", "zero_of_the_shifts": "The blank only adds HfO₂ to HfO₂, which should shift nothing, yet its vacuum step lies 0.21 ± 0.05 V from that of the stack with no layer, for an unknown cause. So the zero of these shifts is unsure by about that much, and those from the blank were mostly more negative than the measured ones.", "threshold_shift_of_all_cells_V": {"mean": 0.028, "standard_error": 0.079, "cells": 119, "mean_from_the_stack_with_no_layer": 0.277}, "r2SCAN": {"vacuum_step_hafnia_less_silica_eV": -1.149, "slab_gap_eV": 3.802, "highest_filled_state_shares": {"O": 0.95, "Si": 0.01, "Hf": 0.03, "Ga": 0.0, "Sn": 0.01}, "lowest_empty_state_shares": {"O": 0.56, "Si": 0.02, "Hf": 0.15, "Ga": 0.02, "Sn": 0.26}, "threshold_shift_V": -0.736, "largest_force_left_eV_per_angstrom": 0.105, "dopants": {"Ga": {"effective_coordination_number": 3.65, "oxygen_bond_angstrom": 1.844, "share_of_its_oxygens_on_Si": 0.62, "share_of_its_oxygens_on_Hf": 0.38}, "Sn": {"effective_coordination_number": 5.32, "oxygen_bond_angstrom": 2.039, "share_of_its_oxygens_on_Si": 0.18, "share_of_its_oxygens_on_Hf": 0.91}}, "Si_O_Si_bridges": 44, "oxygens_on_one_Si": 8, "O_O_bonds": 0}, "structure_from_the_learned_potentials": {"cell_angstrom": [10.5, 10.5, 29.0], "elements": "O O Si O Si Si Si O O O O Si O O O O O O O Si O Si O Si O Si Si O O Si O Si O O O O O Si O O Si O Si Si O O Si O O O O Si Si O O O Si O Si O O O O O O O O Si O Si Si O Hf O O Hf O Hf O O Hf O Hf O O O O O Hf Hf O O Hf O O O O Hf O O Hf O O O O O O O Hf Hf O O O O Hf O Hf O Hf Hf O O Hf Hf Hf O O Hf O O Hf O Hf O O O O Hf O Hf O O O O O O O Ga Ga O O O O Sn Sn", "tags": "01110001101101101001010101101101101111000100010111111011000110001001110122111111122221211221121121211211112212212122222112221121222221112211212111111111111", "positions_angstrom": [[1.367, 3.552, 9.494], [1.119, 4.671, 11.687], [6.772, 5.031, 9.958], [4.414, 4.484, 12.549], [2.68, 0.043, 7.699], [1.785, 3.06, 7.998], [7.221, 2.867, 6.383], [6.788, 5.291, 13.269], [8.922, 9.21, 11.391], [1.906, 1.447, 7.931], [6.426, 9.066, 11.874], [3.776, 8.243, 12.879], [5.672, 4.278, 9.086], [0.507, 6.038, 13.818], [4.488, 9.433, 13.712], [3.459, 10.0, 9.045], [3.338, 2.845, 14.352], [0.466, 3.497, 7.073], [2.461, 7.602, 9.025], [1.919, 2.156, 14.887], [6.526, 1.433, 5.982], [1.352, 7.107, 14.686], [8.234, 2.994, 7.735], [7.502, 9.868, 11.029], [9.153, 5.465, 7.005], [5.397, 5.719, 12.403], [8.567, 0.865, 14.874], [6.089, 9.77, 7.216], [8.653, 2.187, 15.758], [6.783, 1.627, 12.774], [8.081, 5.749, 9.324], [10.464, 8.822, 11.247], [0.358, 2.017, 11.553], [5.876, 3.805, 6.596], [3.33, 6.853, 17.922], [0.146, 7.215, 11.495], [5.923, 6.051, 10.915], [1.416, 3.197, 11.087], [10.291, 7.312, 8.318], [7.688, 7.738, 7.793], [4.943, 3.433, 7.907], [1.691, 1.17, 13.622], [8.811, 6.591, 8.126], [9.366, 3.856, 6.853], [3.839, 0.305, 6.551], [3.637, 8.389, 11.234], [5.399, 0.698, 6.948], [2.874, 2.703, 11.619], [9.189, 5.1, 12.378], [4.849, 7.004, 13.139], [2.437, 7.757, 13.647], [0.153, 5.794, 12.299], [7.86, 4.27, 12.467], [5.242, 8.067, 9.006], [7.322, 3.917, 11.001], [10.311, 1.419, 17.985], [3.756, 8.474, 9.577], [8.5, 3.417, 5.463], [6.584, 8.789, 8.383], [7.396, 0.946, 11.459], [0.743, 9.83, 12.227], [1.533, 9.385, 7.403], [3.312, 3.668, 7.696], [7.314, 9.8, 9.432], [7.732, 2.875, 13.247], [0.505, 9.265, 9.795], [5.182, 1.82, 8.138], [0.439, 0.837, 12.721], [8.589, 10.193, 15.986], [3.916, 2.965, 12.843], [1.046, 8.33, 8.581], [0.298, 8.324, 15.018], [8.555, 9.871, 22.002], [5.057, 0.807, 23.529], [3.24, 4.324, 17.818], [1.756, 0.523, 18.017], [1.534, 9.586, 19.762], [4.892, 5.53, 17.966], [8.584, 9.686, 19.852], [5.049, 9.546, 19.939], [10.369, 2.922, 19.409], [10.302, 5.739, 21.721], [1.55, 4.62, 22.006], [3.305, 0.483, 21.718], [3.303, 5.731, 21.711], [8.643, 5.066, 15.823], [10.305, 0.488, 21.71], [5.123, 1.884, 19.845], [1.646, 5.729, 17.926], [6.804, 7.207, 23.103], [1.552, 0.805, 23.531], [0.811, 3.332, 14.977], [7.072, 6.219, 15.273], [1.55, 3.248, 23.48], [4.998, 4.389, 19.821], [10.297, 6.835, 17.698], [5.049, 3.249, 23.484], [8.668, 5.544, 18.111], [3.302, 3.205, 21.524], [8.527, 7.084, 19.525], [6.784, 3.057, 19.404], [8.551, 6.059, 23.537], [3.43, 9.647, 17.923], [1.493, 4.372, 19.783], [1.531, 7.065, 19.539], [6.731, 1.638, 17.866], [10.303, 8.462, 21.524], [6.803, 8.46, 21.52], [6.876, 8.302, 19.439], [10.304, 7.209, 23.109], [5.054, 6.058, 23.526], [5.35, 7.077, 19.232], [10.305, 3.212, 21.523], [8.675, 4.397, 19.836], [3.304, 7.204, 23.099], [3.304, 8.457, 21.515], [10.305, 1.956, 23.104], [6.805, 0.488, 21.713], [6.804, 1.954, 23.108], [3.34, 3.031, 19.418], [10.284, 4.173, 17.692], [8.555, 0.806, 23.53], [1.554, 9.871, 22.002], [3.304, 1.954, 23.108], [10.358, 8.191, 19.43], [7.402, 8.035, 14.53], [8.553, 8.501, 23.476], [3.32, 8.256, 19.361], [5.053, 8.499, 23.473], [8.556, 3.247, 23.478], [5.053, 4.616, 22.005], [6.804, 5.735, 21.714], [8.554, 4.623, 22.008], [1.788, 6.284, 15.978], [1.644, 1.842, 19.586], [6.834, 4.617, 18.006], [1.556, 8.499, 23.475], [5.055, 9.87, 22.002], [8.514, 1.918, 19.638], [8.498, 0.479, 18.188], [1.556, 6.058, 23.532], [3.543, 1.624, 17.946], [6.799, 3.209, 21.527], [7.787, 7.216, 16.994], [5.385, 5.862, 16.05], [10.138, 9.405, 17.814], [7.057, 0.576, 14.065], [6.292, 9.193, 13.686], [9.802, 3.606, 15.893], [5.235, 2.011, 12.669], [1.83, 1.178, 16.145], [6.718, 9.647, 17.969], [9.588, 0.791, 13.631], [5.109, 0.424, 18.385], [9.348, 8.325, 16.297]]}, "structure_after_r2SCAN": {"cell_angstrom": [10.5, 10.5, 29.0], "elements": "O O Si O Si Si Si O O O O Si O O O O O O O Si O Si O Si O Si Si O O Si O Si O O O O O Si O O Si O Si Si O O Si O O O O Si Si O O O Si O Si O O O O O O O O Si O Si Si O Hf O O Hf O Hf O O Hf O Hf O O O O O Hf Hf O O Hf O O O O Hf O O Hf O O O O O O O Hf Hf O O O O Hf O Hf O Hf Hf O O Hf Hf Hf O O Hf O O Hf O Hf O O O O Hf O Hf O O O O O O O Ga Ga O O O O Sn Sn", "tags": "01110001101101101001010101101101101111000100010111111011000110001001110122111111122221211221121121211211112212212122222112221121222221112211212111111111111", "positions_angstrom": [[1.367, 3.552, 9.494], [1.308, 4.836, 11.663], [6.762, 5.062, 9.963], [4.594, 4.638, 12.613], [2.68, 0.043, 7.699], [1.785, 3.06, 7.998], [7.221, 2.867, 6.383], [6.983, 5.519, 13.262], [8.945, 9.245, 11.399], [1.906, 1.447, 7.931], [6.419, 9.312, 11.872], [3.892, 8.381, 12.852], [5.672, 4.278, 9.086], [0.68, 6.12, 13.876], [4.527, 9.608, 13.691], [3.459, 10.0, 9.045], [3.529, 2.951, 14.294], [0.466, 3.497, 7.073], [2.461, 7.602, 9.025], [2.137, 2.286, 14.882], [6.526, 1.433, 5.982], [1.531, 7.256, 14.672], [8.234, 2.994, 7.735], [7.565, 9.981, 11.015], [9.153, 5.465, 7.005], [5.555, 5.885, 12.433], [8.729, 1.146, 14.885], [6.089, 9.77, 7.216], [8.903, 2.463, 15.791], [6.968, 1.79, 12.742], [8.081, 5.749, 9.324], [10.505, 8.921, 11.282], [0.517, 2.186, 11.623], [5.876, 3.805, 6.596], [3.703, 7.416, 17.924], [0.252, 7.338, 11.581], [5.965, 6.138, 10.891], [1.557, 3.335, 11.097], [10.291, 7.312, 8.318], [7.688, 7.738, 7.793], [4.943, 3.433, 7.907], [1.833, 1.24, 13.678], [8.811, 6.591, 8.126], [9.366, 3.856, 6.853], [3.839, 0.305, 6.551], [3.685, 8.456, 11.216], [5.399, 0.698, 6.948], [3.048, 2.874, 11.574], [9.37, 5.178, 12.356], [5.003, 7.188, 13.122], [2.553, 7.855, 13.566], [0.319, 5.906, 12.344], [7.992, 4.436, 12.472], [5.242, 8.067, 9.006], [7.366, 4.024, 11.049], [10.721, 1.949, 18.042], [3.756, 8.474, 9.577], [8.5, 3.417, 5.463], [6.584, 8.789, 8.383], [7.594, 1.073, 11.441], [0.786, 9.989, 12.191], [1.533, 9.385, 7.403], [3.312, 3.668, 7.696], [7.314, 9.8, 9.432], [7.888, 3.044, 13.256], [0.505, 9.265, 9.795], [5.182, 1.82, 8.138], [0.576, 0.986, 12.752], [8.859, 10.493, 16.005], [4.103, 3.108, 12.797], [1.046, 8.33, 8.581], [0.486, 8.494, 14.941], [8.971, 10.491, 22.06], [5.473, 1.427, 23.587], [3.672, 4.878, 17.893], [2.157, 1.052, 18.133], [1.921, 10.167, 19.81], [5.287, 6.105, 18.027], [8.997, 10.268, 19.896], [5.465, 10.154, 20.005], [10.763, 3.474, 19.471], [10.718, 6.359, 21.778], [1.966, 5.24, 22.064], [3.721, 1.103, 21.775], [3.719, 6.351, 21.769], [8.97, 5.388, 15.86], [10.721, 1.108, 21.767], [5.512, 2.465, 19.897], [2.062, 6.254, 18.002], [7.22, 7.827, 23.16], [1.968, 1.425, 23.588], [1.023, 3.451, 14.989], [7.421, 6.581, 15.273], [1.966, 3.868, 23.538], [5.402, 4.986, 19.889], [10.71, 7.337, 17.78], [5.465, 3.869, 23.542], [9.067, 6.028, 18.119], [3.718, 3.825, 21.582], [8.902, 7.659, 19.504], [7.177, 3.623, 19.476], [8.967, 6.679, 23.594], [3.854, 10.191, 18.005], [1.88, 4.963, 19.812], [1.948, 7.649, 19.603], [7.111, 2.19, 17.936], [10.719, 9.082, 21.581], [7.219, 9.08, 21.577], [7.278, 8.883, 19.526], [10.72, 7.829, 23.166], [5.47, 6.678, 23.583], [5.713, 7.688, 19.283], [10.721, 3.832, 21.58], [9.097, 4.977, 19.89], [3.72, 7.824, 23.157], [3.72, 9.077, 21.573], [10.721, 2.576, 23.162], [7.221, 1.108, 21.77], [7.22, 2.574, 23.165], [3.746, 3.596, 19.485], [10.626, 4.624, 17.711], [8.971, 1.426, 23.588], [1.97, 10.491, 22.059], [3.72, 2.574, 23.166], [10.755, 8.737, 19.507], [7.53, 8.324, 14.417], [8.969, 9.121, 23.534], [3.745, 8.797, 19.415], [5.469, 9.119, 23.531], [8.972, 3.867, 23.536], [5.469, 5.236, 22.063], [7.22, 6.355, 21.772], [8.97, 5.243, 22.066], [2.063, 6.562, 15.998], [2.044, 2.43, 19.666], [7.216, 5.161, 18.083], [1.972, 9.119, 23.532], [5.471, 10.49, 22.059], [8.908, 2.482, 19.657], [8.891, 1.036, 18.208], [1.972, 6.678, 23.589], [3.916, 2.177, 18.007], [7.215, 3.829, 21.585], [8.195, 7.632, 16.922], [5.749, 6.309, 16.098], [10.53, 9.915, 17.846], [7.206, 0.811, 14.096], [6.338, 9.433, 13.684], [10.085, 3.908, 15.95], [5.416, 2.155, 12.588], [2.203, 1.384, 16.187], [7.121, 10.188, 18.03], [9.716, 1.003, 13.63], [5.503, 0.987, 18.427], [9.778, 8.752, 16.4]]}, "run_times": ["melt and quench of 2 cells with the learned potential PET-MAD, 64 runs (155 atoms): 1,915 to 4,981 s each on 4 vCPUs (AMD EPYC, Intel Xeon).", "r²SCAN relaxation, 128 runs (155 atoms): 108 to 999 s each on 16 vCPUs (AMD EPYC, Intel Xeon).", "HSE06 single point, 4 runs (155 atoms): 549 to 798 s each on 16 vCPUs (AMD EPYC, Intel Xeon)."]}